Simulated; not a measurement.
{"formula": "Ca2RhCuSn4", "space_group": "Amm2", "property": "Mössbauer parameters", "of": {"nucleus": "119Sn"}, "method": {"name": "r²SCAN", "program": "dft", "known_error": "In our tests its isomer shifts missed 27 measured ones by 0.12 mm/s on average, and its splittings were typically a quarter off, and too large for tin(II)."}, "notes": ["The parameters are for atoms at rest. Velocities are for the γ ray of 23.87 keV. The splitting has the sign of eQVzz, for the excited level's tabulated quadrupole moment Q of −132 mb (Stone, IAEA, INDC(NDS)-0833, 2021). A site's number counts its element's sites in the structure's order.", "The isomer shift is against CaSnO₃ or SnO₂, from the density at the nucleus by a straight line that is fitted to the measured shifts of 27 sites. How well it ranks similar crystals hasn't been tested.", "Spin–orbit coupling is left out, which can move the gradients at and beside Sn. In our tests it moved some heavy elements' by next to nothing, and Bi's in Bi₂Se₃ by over half."], "structure": {"cell": {"a": 7.413, "b": 4.339, "c": 11.238}, "sites": [["Ca", "2a", 0, 0, 0], ["Ca", "2b", 0.5, 0, 0.1318], ["Rh", "2a", 0, 0, 0.2726], ["Cu", "2b", 0.5, 0, 0.8568], ["Sn", "4c", 0.2029, 0, 0.7102], ["Sn", "4c", 0.2952, 0, 0.4198]], "relaxed_in": "r²SCAN", "starting_structure": "a calculated one from the Open Quantum Materials Database"}, "values": {"sites": {"Sn1": {"isomer_shift_mm_per_s": 2.04, "quadrupole_splitting_mm_per_s": -1.6, "Vzz_1e21_V_per_m2": 18.9, "asymmetry": 0.36, "Vzz_axis": "at 80° to its shortest bond (to Rh)"}, "Sn2": {"isomer_shift_mm_per_s": 2.07, "quadrupole_splitting_mm_per_s": -0.75, "Vzz_1e21_V_per_m2": 8.72, "asymmetry": 0.46, "Vzz_axis": "at 65° to its shortest bond (to Cu)"}}, "mean_isomer_shift_mm_per_s": 2.05}, "ground_state": {"method": "r²SCAN", "program": "dft", "energy_above_hull_meV_per_atom": 27, "magnetic_order": "none"}, "notes_on_the_results": {"notes": ["By Löwdin's projections, Sn1's valence shell holds 1.45 s and 2.82 p electrons, of which the p orbital along the axis of Vzz holds 0.82 electrons, and the two across it 1.00 each on average; Sn2's valence shell holds 1.47 s and 2.90 p electrons, of which the p orbital along the axis of Vzz holds 0.90 electrons, and the two across it 1.00 each on average. These counts move charge from anions to cations, so they compare only between sites with like neighbours, and to about 0.03 electron. In our tests an imbalance of under 0.2 electron followed the gradient poorly. In a few test crystals an s electron was worth about +3.6 mm/s of shift, and a p electron −0.4."]}, "run_times": {"this_property": ["r²SCAN single point with electric field gradients, 2 runs (8 atoms): 22 s (960 k-points) and 34 s (2,240 k-points) on 16 vCPUs (AMD EPYC).", "r²SCAN single point (8 atoms, 540 k-points): 57 s on 4 vCPUs (AMD EPYC).", "Together these used 19 vCPU-minutes."]}}